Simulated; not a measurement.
{"formula": "CuAm3GeS7", "space_group": "P6_3", "property": "relaxed structure and formation energy", "method": {"name": "r²SCAN", "program": "dft", "known_error": "On compounds of Pa to Cm in our tests, with or without rVV10, it missed over 50 measured formation enthalpies by 0.07 to 0.08 eV per atom and 147 volumes by 2.2% on average."}, "notes": ["DFT took every step of the relaxation. No distortion of lower symmetry was looked for, except any that an order of spins or orbitals brings, so the crystal may be unstable against one.", "The values with spin–orbit coupling rest on a further run, with no atom moved and the spins started along c. All the others leave it out. With Pa to Cm we haven't tested the coupling's effect on the formation energy against measurement, and it can differ much between functionals and between programs.", "The hull is built from a list of measured and predicted phases of these elements, in the same method. Most of those were relaxed by a learned potential and then loosely by DFT, which in a few left the potential's cell as it was.", "In our tests the cohesive energies of 22 transition metals missed by 0.4 eV per atom on average, and a compound carries its elements' errors in proportion.", "In our tests the cohesive energies of Th to Cm missed by up to 1 eV per atom.", "The density takes Am's mass number as 243.", "A label such as S1 counts that element's sites, in the structure's order.", "Our list of phases has no other structure of this formula, so none was compared.", "Nearly all the compounds of Am from which the hull is built are copies of like elements' compounds, so a missing competing phase is likelier than usual.", "A partly filled 5f shell has several states in r²SCAN, and a calculation can end in one that is up to 0.1 eV per atom above the lowest, with another gap and another ranking of the magnetic orders. In our tests against measurement, r²SCAN bound trivalent americium too weakly, by about 0.8 eV for each Am atom, and tetravalent by 0.4. So it can make americium divalent where it really isn't.", "The moments on americium are the spins alone, without the orbital moment. In trivalent americium, the usual kind, the orbital moment cancels the spin, so americium may really have no moment.", "Americium has no stable isotope, so this crystal is radioactive.", "r²SCAN can give a metal moments that are too large, or that the real one lacks, and can choose the wrong order."], "caution": "Some of these results are doubtful; see the notes after them.", "structure": {"cell": {"a": 10.091, "c": 5.845}, "sites": [["Cu", "2a", 0, 0, 0], ["Am", "6c", 0.1245, 0.3557, 0.4732], ["Ge", "2b", "1/3", "2/3", 0.891], ["S", "2b", "1/3", "2/3", 0.2637], ["S", "6c", 0.0881, 0.2499, 0.9903], ["S", "6c", 0.1038, 0.5848, 0.7364]], "relaxed_in": "r²SCAN", "before_relaxation": {"source": "a guess, made by putting other elements into another crystal's structure, with its cell estimated from like compounds, by learned potentials and a fit to DFT's volumes", "space_group": "P6_3", "cell": {"a": 10.08, "c": 5.838}, "sites": [["Cu", "2a", 0, 0, 0], ["Am", "6c", 0.1296, 0.3568, 0.4662], ["Ge", "2b", "1/3", "2/3", 0.8827], ["S", "2b", "1/3", "2/3", 0.2577], ["S", "6c", 0.0934, 0.2539, 0.9898], ["S", "6c", 0.1027, 0.5817, 0.7281]]}}, "values": {"formation_energy_eV_per_atom": -1.436, "energy_above_hull_meV_per_atom": 0, "cohesive_energy_eV_per_atom": 4.38, "band_gap_eV": 0.0, "states_at_fermi_level_per_eV_per_atom": 0.42, "unenhanced_sommerfeld_coefficient_mJ_per_K2_per_mol_of_atoms": 0.99, "density_g_per_cm3": 7.02, "volume_Å3_per_atom": 21.48, "magnetic_order": "ferromagnetic", "kind_of_order_is_decided_in_this_method": true, "net_moment_μB_per_formula_unit": 18.0, "formation_energy_with_spin_orbit_eV_per_atom": -1.468, "band_gap_with_spin_orbit_eV": 0.0, "states_at_fermi_level_with_spin_orbit_per_eV_per_atom": 0.59, "dimensions_of_bonding": 3, "is_polar": true, "nearest_neighbours_Å": {"Ge–S": 2.18, "Cu–S": 2.22, "Am–S": 2.8}, "neighbours": {"Cu": "3 S at 2.22 Å, 2 Cu at 2.92 Å and 3 Am at 3.16 Å [CuS₃ trigonal plane]", "Am": "8 S at 2.80 to 3.17 Å and 1 Cu at 3.16 Å", "Ge": "4 S (1 at 2.18 and 3 at 2.23 Å) [GeS₄ tetrahedron, angles 105 to 114°]", "S1": "1 Ge at 2.18 Å and 3 Am at 3.03 Å", "S2": "1 Cu at 2.22 Å and 4 Am at 2.80 to 3.17 Å", "S3": "1 Ge at 2.23 Å and 3 Am (1 at 2.87, 1 at 2.98 and 1 at 2.99 Å)"}, "shortest_distances_of_other_pairs_Å": {"Am–Ge": 3.69}, "lowest_mixture_of_other_formulas": [{"formula": "Am3S4", "space_group": "I-43d", "share_of_atoms": 0.469, "formation_energy_eV_per_atom": -2.149, "structure_is_by_analogy": true}, {"formula": "Cu3GeS4", "space_group": "I-42m", "share_of_atoms": 0.222, "formation_energy_eV_per_atom": -0.429, "structure_is_from": "Alexandria"}, {"formula": "GeS2", "space_group": "P2_1/c", "share_of_atoms": 0.167, "formation_energy_eV_per_atom": -0.402, "structure_is_from": "the Materials Project"}, {"formula": "Am10S19", "space_group": "P4_2/n", "share_of_atoms": 0.142, "formation_energy_eV_per_atom": -1.735, "structure_is_by_analogy": true}], "energy_above_that_mixture_meV_per_atom": -20}, "notes_on_the_results": {"notes": ["The states at the Fermi level are averaged over about 0.1 eV. Its bands overlap so little that this average may be what gives it most of them, so they and the Sommerfeld coefficient are only rough.", "Through its 3 S, Cu shares edges with 3 Am, and corners with 6 Am. Through its 8 S, Am shares faces with 2 Am, edges with 1 Cu, 4 Am and 1 Ge, and corners with 2 Cu, 6 Am and 2 Ge. Through its 4 S, Ge shares edges with 3 Am, and corners with 6 Am.", "The formation energy is relative to fcc Cu, distorted double hcp Am (antiferromagnetic in r²SCAN, unlike the real metal), diamond Ge and orthorhombic S₈.", "The relaxed crystal is itself among the listed phases, one built by analogy with a form of Sm₃CuGeS₇.", "Any gap is under 0.05 eV, as the valence and conduction bands touch or nearly do. They are at most 0.02 eV apart. r²SCAN puts the filled 5f levels of americium too high and the empty ones too low, which can close a gap, and then makes its magnetic order unreliable.", "Spin–orbit coupling's change in the states at the Fermi level is so large that it may come from a sharp peak in the density of states, and is then unreliable."]}, "run_times": {"relaxation_and_ground_state": ["r²SCAN single point (24 atoms, 36 k-points, spin-polarised): 6.3 min on 4 vCPUs (Intel Xeon).", "r²SCAN single point, 13 runs (spin-polarised): from 74 s (24 atoms, 72 k-points, light settings) to 82 min (48 atoms, 162 k-points) on 16 vCPUs (Intel Xeon), summing to 2.7 h.", "r²SCAN relaxation (24 atoms, 112 k-points, spin-polarised, 6 steps): 9.2 min on 16 vCPUs (Intel Xeon).", "r²SCAN single point with band energies, 2 runs (24 atoms, 324 k-points, spin-polarised): 7.7 min (bands at 18 k-points) and 12 min (bands at 89 k-points) on 16 vCPUs (Intel Xeon).", "r²SCAN single point with density of states (24 atoms, 45 k-points, 360-point k-mesh for the density of states, spin-polarised): 4.2 min on 16 vCPUs (Intel Xeon).", "r²SCAN+SOC single point with density of states (24 atoms, 45 k-points, 360-point k-mesh for the density of states): 13 min on 16 vCPUs (AMD EPYC).", "Together these used 56 vCPU-hours."]}}